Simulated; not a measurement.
{"formula": "La2NbIr4Ge3", "space_group": "P-4m2", "property": "Bader charges", "method": {"name": "r²SCAN, with Bader's analysis of the density", "program": "our DFT code", "known_error": "In our tests on over 100 crystals, our DFT code's and VASP's mean charges of an element differed by 0.01 e in the median, and by about 0.3 e at most, in perchlorates, where our DFT code's match a calculation with all the electrons."}, "notes": ["Sites are numbered by element in the order of the structure's list, and are given only where an element's atoms differ by 0.05 e or more.", "A Bader charge is not an oxidation state: in a salt it's usually smaller, and in an alloy it also counts how the atoms share the space.", "Our own script averages the atoms' charges, and gives any maximum of the density on a bond between two like atoms of a non-metal or metalloid to those atoms.", "Electrons between the atoms, as in an electride, count as an atom's unless the density has a maximum there.", "The values leave out spin–orbit coupling."], "structure": {"cell": {"a": 4.238, "c": 10.61}, "sites": [["La", "2g", 0, 0.5, 0.2566], ["Nb", "1a", 0, 0, 0], ["Ir", "1c", 0.5, 0.5, 0.5], ["Ir", "1d", 0, 0, 0.5], ["Ir", "2g", 0, 0.5, 0.8623], ["Ge", "1b", 0.5, 0.5, 0], ["Ge", "2g", 0, 0.5, 0.626]], "relaxed_in": "r²SCAN", "starting_structure": "a calculated one from the Alexandria database"}, "values": {"mean_charges_e": {"La": 1.59, "Nb": 1.19, "Ir": -1.21, "Ge": 0.15}, "charges_of_unlike_sites_e": {"Ir1": -0.86, "Ir2": -0.87, "Ir3": -1.55, "Ge1": 0.05, "Ge2": 0.2}, "mean_basin_volumes_Å3": {"La": 20.3, "Nb": 14.7, "Ir": 22.5, "Ge": 15.1}}, "ground_state": {"method": "r²SCAN", "program": "our DFT code", "energy_above_hull_meV_per_atom": 15, "magnetic_order": "none"}, "run_times": {"this_property": ["Our DFT code, r²SCAN single point with Bader charges (10 atoms, 432 k-points): 44 s on 4 vCPUs (AMD EPYC)."]}}